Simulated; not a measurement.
{"formula": "LiBaLuS3", "space_group": "Cmcm", "property": "orbital make-up of the electronic states", "method": {"name": "r²SCAN, with Löwdin's projections of the states", "program": "our DFT code", "known_error": "In our tests on 61 crystals, our DFT code and VASP agreed within 0.05 eV on a centre and 1 point on a share nine times in ten, but another choice of orbitals often changes a share by 10 to 60% of itself, and typically moves a centre by 0.1 eV, or by 0.3 for an early metal's d and 0.7 for a metal's p."}, "notes": ["Our DFT code projects the states on free atoms' orbitals, made orthogonal by Löwdin's method, and our own script averages over energy, so counts and shares are approximate.", "A shell's centre is the mean energy of the middle 80% of its filled states, over all its element's atoms, and its marks are the means around their 10% and 90% points. Its count includes its share of the bonds, so a formally empty shell has one too.", "Energies are from the valence-band top, and states are counted down to −12 eV, or −17 for Ba 5p, Lu 5d and S 3p. A shell may have gaps between its marks, so its centre is a mean and needn't be a level. Weight in a distant band can pull a mark far out, and the centre too.", "The shares of the highest filled and the lowest empty state are means over any states that are degenerate with them. Those within 0.3 eV can differ, since a flatter band nearby can outweigh that state.", "The rest of the states lies in shells that aren't named, such as most elements' outer s, or in no orbital, as between the atoms. Most metals' empty p shells aren't projected on, so their neighbours' counts and shares take in part of that weight.", "The empty d shell of Ba is projected on for the shares, and not for the counts.", "The d shells of Ba and Lu are wide enough to take in part of the neighbours' states, so their weight in the filled states can be too high.", "r²SCAN puts Lu's filled 4f levels too high, so their centre is too shallow.", "These states are calculated without spin–orbit coupling, which would split Ba 5p and Lu 4f.", "The remaining notes are on the crystal's structure and ground state.", "The gap in r²SCAN is typically 20 to 30% too narrow, by our tests."], "values": {"filled_shells": {"Ba 5p": {"electrons_per_atom": 6.0, "centre_eV": -12.1, "lower_mark_eV": -12.8, "upper_mark_eV": -11.0}, "Lu 5d": {"electrons_per_atom": 1.9, "centre_eV": null, "lower_mark_eV": null, "upper_mark_eV": -1.2}, "Lu 4f": {"electrons_per_atom": 14.0, "centre_eV": -3.71, "lower_mark_eV": -3.8, "upper_mark_eV": -3.7}, "S 3p": {"electrons_per_atom": 5.1, "centre_eV": -1.7, "lower_mark_eV": -3.1, "upper_mark_eV": -0.6}}, "shares_within_0.3_eV_of_the_valence_band_top_percent": {"S 3p": 93, "Ba 5d": 2, "Lu 4f": 2, "Lu 5d": 1, "the rest": 2}, "shares_within_0.3_eV_of_the_conduction_band_bottom_percent": {"Ba 5d": 50, "Lu 5d": 39, "S 3p": 4, "the rest": 8}, "shares_of_the_highest_filled_state_percent": {"S 3p": 96, "Lu 4f": 2, "the rest": 2}, "shares_of_the_lowest_empty_state_percent": {"Ba 5d": 52, "Lu 5d": 39, "S 3p": 1, "the rest": 8}}, "structure": {"cell": {"a": 4.035, "b": 13.478, "c": 10.101}, "sites": [["Li", "4c", 0, 0.47, 0.25], ["Ba", "4c", 0, 0.7442, 0.25], ["Lu", "4a", 0, 0, 0], ["S", "4c", 0, 0.064, 0.25], ["S", "8f", 0, 0.3713, 0.057]], "relaxed_in": "r²SCAN", "starting_structure": "a calculated one from the Open Quantum Materials Database"}, "ground_state": {"method": "r²SCAN", "program": "our DFT code", "energy_above_hull_meV_per_atom": 0, "magnetic_order": "none"}, "notes_on_the_results": {"notes": ["Part of Lu 5d lies far down, among the s bands, which pull its lower mark down to −11.5 eV, and can pull its centre too, which comes out at −3.52 eV, so neither is given as a value.", "The highest energy at which Ba 5p holds most of the states is −11.75 eV, with no empty range between that and the next filled states."]}, "run_times": {"this_property": ["Our DFT code, r²SCAN single point with density of states, 2 runs (12 atoms, 147 k-points, 1,176-point k-mesh for the density of states): 29 to 36 s each on 16 vCPUs (Intel Xeon).", "Of these, the runs added for the analysis of the shells (methods run: r²SCAN) used 7.7 vCPU-minutes.", "Of these, the runs added for the analysis of the band edges (methods run: r²SCAN) used 9.6 vCPU-minutes.", "A calculation may also rest on runs that weren't added for it."]}}